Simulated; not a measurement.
{"formula": "UP2O7", "space_group": "Pna2_1", "property": "magnetic ordering temperature, exchange couplings and magnons", "method": {"name": "r²SCAN+U (U = 1 eV on uranium) fit to collinear orders' energies, with a classical Monte Carlo", "program": "The DFT code and UppASD 6.0.2", "known_error": "Our tests had too few crystals with such spins to give its error."}, "notes": ["These values belong to the calculated collinear order, which may well not be the real one, and another order would have others.", "The couplings are from the energies of collinear orders, with the relaxed crystal held. 12 runs were made, in cells of up to 160 atoms. The k-meshes have 4 to 8 points.", "The Curie–Weiss temperature is much rougher than an ordering temperature, and can have the wrong sign where couplings compete.", "With the same couplings, quantum spins S would have mean-field and Curie–Weiss temperatures (S + 1)/S times as large as these classical ones.", "With a U the couplings and magnons may still be too strong. Classical spins order too low, which can hide that in the temperature.", "An element's sites are numbered as they come in the structure.", "The remaining notes are on the crystal's structure and ground state.", "The ground state's moments on uranium are the spins alone, without the orbital moments that spin–orbit coupling brings. The real moments on uranium, and their order, may be quite different, or they may vanish.", "In our tests on UO₂, CeO₂ and CeF₃, the gap in r²SCAN+U was about 1 to 3 eV too narrow (against the measured gaps in Chen and Kaltsoyannis, J. Phys. Chem. C 126, 11426, 2022; Lukens et al., Chemical Science, 2023; and Itoh et al., Journal of Luminescence, 2009).", "With spin–orbit coupling a gap in r²SCAN+U is usually too narrow, so it needn't be nearer the real one than the gap without.", "r²SCAN+U can choose the wrong magnetic order, or give one to a crystal that really has none."], "caution": "The crystal's structure or ground state is in some doubt; see the notes after the results.", "values": {"neel_temperature_K": null}, "structure": {"cell": {"a": 11.621, "b": 12.815, "c": 7.08}, "sites": [["U", "4a", 0.0251, 0.1737, 0.0002], ["U", "4a", 0.1373, 0.311, 0.5], ["P", "4a", 0.0474, 0.883, -0.0029], ["P", "4a", 0.1687, 0.5948, 0.0464], ["P", "4a", 0.1709, 0.5912, 0.4701], ["P", "4a", 0.2055, 0.3709, 0.9953], ["O", "4a", 0.007, 0.1751, 0.3246], ["O", "4a", 0.0178, 0.1647, 0.6693], ["O", "4a", 0.0245, 0.9993, -0.0185], ["O", "4a", 0.053, 0.6437, 0.0339], ["O", "4a", 0.0783, 0.6745, 0.467], ["O", "4a", 0.1279, 0.4882, 0.5459], ["O", "4a", 0.1396, 0.3322, 0.1696], ["O", "4a", 0.1611, 0.4853, 0.9452], ["O", "4a", 0.162, 0.3057, 0.8276], ["O", "4a", 0.1673, 0.8747, 0.5191], ["O", "4a", 0.2027, 0.5637, 0.2524], ["O", "4a", 0.1755, 0.8603, 0.0085], ["O", "4a", 0.2164, 0.1279, 0.0523], ["O", "4a", 0.2347, 0.1574, 0.4645]], "relaxed_in": "r²SCAN+U (U = 1 eV on uranium)", "starting_structure": "a measured one from the Crystallography Open Database"}, "ground_state": {"method": "r²SCAN+U", "program": "dft", "energy_above_hull_meV_per_atom": 0, "magnetic_order": "antiferromagnetic", "kind_of_order_is_decided_in_this_method": false}, "notes_on_the_results": {"notes": ["Because of the f moments of U, none of the figures below is given as a value.", "They are fitted to E = −Σ J e·e over pairs of unit vectors, so a positive J favours parallel spins. There are 7 couplings, out to 6.1 Å, which take in those of longer bonds. The fit misses the energies by 0.02 meV per spin, where those energies span 0.66 meV per spin. The spins are U1 2.0 and U2 2.0 μB, by the orders' net moments. Spin–orbit coupling is left out, and the functional describes the f moments of U badly, so what follows may be far from the truth.", "The chief couplings in meV, each with the first atom's number of such neighbours and how their spins lie: U1–U2 −0.33 (1 at 4.16 Å, opposed), −0.04 (1 at 4.16 Å, opposed), +0.11 (1 at 5.73 Å, parallel), +0.08 (1 at 5.73 Å, parallel), +0.10 (1 at 6.08 Å, parallel); U1–U1 +0.06 (2 at 5.72 Å, parallel); U2–U2 +0.19 (2 at 6.02 Å, opposed).", "All of one atom's couplings add up to: U1 +0.78, U2 +0.29 meV. In such a sum each counts as positive where it favours this order. In the model, parallel spins lie 0.19 meV per spin above this order, with the structure held.", "Cooled in UppASD, the model ends in a spiral or canted state, 0.02 meV per spin below this order. That gain is 8.2% of the cooled state's energy. In that state the U1–U2 pairs at 4.16 Å that are opposed in this order have a mean cosine of −0.48, and the U2–U2 pairs at 6.02 Å that are opposed in this order have a mean cosine of +0.18. The gain is under twice what the fit misses its own energies by, so it doesn't show which state is really lower.", "In a classical Monte Carlo (UppASD) the cooled state orders at 0.65 K, against 2.3 K in mean field. That state isn't the collinear order that was calculated. The Curie–Weiss temperature is +0.63 K for these classical spins.", "The remaining notes are on the crystal's structure and ground state.", "The magnetic order is undecided, since the lowest states are too close to rank with confidence.", "The ground state's band edges weren't searched for again with spin–orbit coupling, so its gap with that may be too wide."]}, "run_times": {"this_property": ["r²SCAN+U single point, 12 runs (spin-polarised): from 2.0 min (80 atoms, 8 k-points) to 7.4 min (160 atoms, 4 k-points) on 16 vCPUs (AMD EPYC), summing to 39 min.", "UppASD, classical Heisenberg Monte Carlo temperature scan with the model's ground state (8 spins and 28 couplings per cell, supercells of some thousands of spins): 22 s on 16 vCPUs (AMD EPYC).", "Together these used 10 vCPU-hours."]}}